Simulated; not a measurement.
{"formula": "C6H8O2", "space_group": "C2/m", "property": "effective masses", "method": {"name": "r²SCAN+rVV10 without spin–orbit coupling or phonons, as the bare bands' conductivity masses, averaged over each edge's carriers at 300 K", "program": "The DFT code and BoltzTraP2 26.3.1"}, "notes": ["A carrier's mass is the harmonic mean over directions.", "The distance to the next band is the least at one k-point, among the states within 0.1 eV of the edge.", "Values are capped at 50 mₑ. A heavier mass is only rough, and the interpolation's noise can make it far too light.", "Coordinates of k are in the reciprocal axes of the conventional cell.", "The remaining notes are on the crystal's structure and ground state.", "In a crystal of molecules, the gap in r²SCAN+rVV10 was typically 35 to 45% narrower than by G₀W₀ in our tests."], "caution": "Some of these results are doubtful; see the notes after them.", "structure": {"cell": {"a": 9.436, "b": 6.466, "c": 8.2, "beta": 99.52}, "sites": [["C", "4i", 0.1788, 0, 0.4186], ["C", "4i", 0.2757, 0, 0.1988], ["C", "8j", 0.0865, 0.1586, 0.3047], ["C", "8j", 0.1803, 0.1937, 0.1719], ["H", "4i", 0.1791, 0, 0.5509], ["H", "4i", 0.3713, 0, 0.1403], ["H", "8j", 0.04, 0.2941, 0.3546], ["H", "8j", 0.1165, 0.2018, 0.0485], ["H", "8j", 0.2469, 0.3318, 0.1963], ["O", "4i", 0.0209, 0, 0.7511], ["O", "4i", 0.3182, 0, 0.3767]], "relaxed_in": "r²SCAN+rVV10", "starting_structure": "a measured one from the Crystallography Open Database"}, "values": {"electron_mass_mₑ": 1.1, "electron_masses_by_direction_mₑ": {"along b": 0.67, "at 3° from c": 1.4, "at 3° from the normal to the bc plane": 1.7}, "electron_density_of_states_mass_mₑ": 1.1, "effective_density_of_conduction_states_at_300_K_per_cm3": 3.1e+19, "conduction_bottom_at": "Γ", "distance_to_the_next_conduction_band_eV": 0.14, "hole_mass_mₑ": 9.9, "hole_masses_by_direction_mₑ": {"at 5° from c": 4.3, "along b": 17, "at 5° from the normal to the bc plane": "over 50"}, "hole_density_of_states_mass_mₑ": 16, "effective_density_of_valence_states_at_300_K_per_cm3": 1.6e+21, "valence_top_at": "near k = (0.1, 0.48, 0)", "distance_to_the_next_valence_band_eV": 0.09}, "ground_state": {"method": "r²SCAN+rVV10", "program": "dft", "energy_above_hull_meV_per_atom": 266, "magnetic_order": "none"}, "notes_on_the_results": {"notes": ["Holes, whose edge lies at a point near k = (0.1, 0.48, 0): 4.31 mₑ at 5° from c, 17.4 along b and 69 at 5° from the normal to the bc plane, with a harmonic mean of 9.88. Their density-of-states mass, with all bands and valleys, is 15.8 mₑ. At the edge's own wavevector, the next band lies 0.30 eV lower. Among the states within 0.1 eV of the edge, that vertical distance falls to about 0.09 eV.", "HSE06 puts the valence top at zone-boundary point k = (0.5, 0.5, 0), so the holes' masses may differ from these.", "The remaining notes are on the crystal's structure and ground state.", "Its volume ends 7% smaller than in the measured structure from which it began. The calculation leaves out thermal and zero-point expansion.", "Another structure of this formula, a measured one (COD 2022053) in space group C2/m too, made of separate C₆H₈O₂ molecules whose atoms are bonded differently, lies 133 meV per atom below the crystal."], "on_the_method": {"known_error": "We have no test on crystals of molecules or on bands as narrow as its holes', whose masses depend strongly on the functional, and whose real carriers often hop as small polarons."}}, "run_times": {"this_property": ["r²SCAN+rVV10 single point with band energies, 6 runs (32 atoms, 48 k-points): from 6 s (bands at 1 k-point) to 19 s (bands at 320 k-points) on 16 vCPUs, summing to 72 s.", "BoltzTraP2, band interpolation and Boltzmann transport (32 atoms, 5 bands, 501 irreducible k-points): 6 s on 4 vCPUs (Intel Xeon).", "Together these used 20 vCPU-minutes."]}}